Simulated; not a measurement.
{"formula": "La6GeN4", "space_group": "Cmcm", "property": "magnetic ground state among collinear orders", "method": {"name": "r²SCAN", "program": "dft", "known_error": "On metals with no moment on V to Ni or in an f shell in our tests, it told rightly whether a magnet has a net moment or is an antiferromagnet in 4 of 7, gave moments to 7 of 18 that have no magnetic order, and made weak magnets' moments several times too large. Its competing phases and elements may have used any of our builds. Put on one zero, their energies agreed within 0.13 meV per atom in nine of ten, but about one magnetic run in fifty ended in another state."}, "notes": ["The moments are spins alone, and a site's is that within a sphere whose radius is about 0.4 of its atom's shortest bond.", "A label such as La2 counts that element's sites, in the structure's order."], "caution": "Some of these results are doubtful; see the notes after them.", "structure": {"cell": {"a": 3.836, "b": 12.593, "c": 19.769}, "sites": [["La", "4a", 0, 0, 0], ["La", "4c", 0, 0.1472, 0.25], ["La", "8f", 0, 0.278, 0.5778], ["La", "8f", 0, 0.4581, 0.1493], ["Ge", "4c", 0, 0.8359, 0.25], ["N", "8f", 0, 0.0841, 0.1217], ["N", "8f", 0, 0.3592, 0.0387]], "relaxed_in": "r²SCAN", "starting_structure": "a calculated one from the Alexandria database"}, "values": {"magnetic_order": "antiferromagnetic", "kind_of_order_is_decided_in_this_method": true, "net_moment_μB_per_formula_unit": 0.0, "site_moments_μB": {"La2": [0.01, -0.01], "La4": [0.03, -0.03], "Ge": [0.01, -0.01], "N2": [0.01, -0.01]}, "list_of_orders": [{"order": "the ground state's order (spins opposed in all of the La4–La4 pairs at 3.84 Å and all at 5.98 Å)", "energy_meV_per_magnetic_atom": -4.7}, {"order": "spins opposed in all of the La4–La4 pairs at 3.84 Å and none at 5.98 Å", "energy_meV_per_magnetic_atom": -4.5}, {"order": "spins opposed in all of the La4–La4 pairs at 3.84 Å and half at 5.98 Å", "energy_meV_per_magnetic_atom": -1.3}, {"order": "parallel spins", "energy_meV_per_magnetic_atom": 0}]}, "ground_state": {"method": "r²SCAN", "program": "dft", "energy_above_hull_meV_per_atom": 17}, "notes_on_the_results": {"notes": ["By their coarse meshes of k-points, the list's energies can be several meV off.", "Spins are opposed in all of the La4–La4 pairs at 3.84 Å and in none at 3.98 Å. Each spin is spread over several atoms or lies between them. The spin density's absolute value adds up to 0.72 μB per formula unit, and the moments within atomic spheres, without their signs, to 0.10. The state that counts as parallel spins has a net moment of 0.68 μB per formula unit. DFT often gives a metal weak moments that the real one lacks, so this one's may not be real.", "This is the lowest state found from 15 collinear starts. The list's distances and energies, per magnetic atom, are from rougher runs with fewer k-points, on the structure relaxed from parallel spins. With the two compared states relaxed and with the full k-points, this state lies 10.6 meV per magnetic atom below parallel spins. Most of the moment lies outside the spheres of the atoms that count as magnetic, so these energies aren't couplings between those atoms' spins. The list leaves out the starts that lost their opposed spins, or that were compared only on other k-points, and some higher states. On the structure relaxed from parallel spins, this order lies 7.4 meV per magnetic atom below them with the full k-points, and 7.1 below them with a finer mesh. The atoms that count as magnetic here are 1/3 of the La."]}}